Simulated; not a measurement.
{"formula": "Li2MgGeBr6", "space_group": "R3", "property": "electric field gradients and quadrupole couplings", "method": {"name": "r²SCAN+rVV10", "program": "dft", "known_error": "In our tests on 74 crystals, 83 quadrupole couplings of various elements lay typically 10% from the measured ones, and within 25% four times in five, though small ones can be far off."}, "notes": ["The gradients are for atoms at rest. Vzz is the tensor's principal value of largest size. A coupling is the size of eQVzz/h, for the isotope's tabulated quadrupole moment Q (Stone, IAEA, INDC(NDS)-0833, 2021). A site's number counts its element's sites in the structure's order.", "The remaining notes are on the crystal's structure and ground state.", "The gap of a halide in r²SCAN+rVV10 is typically 25 to 35% too narrow, by our tests."], "values": {"sites": {"Li1": {"Vzz_1e21_V_per_m2": 0.01, "asymmetry": 0.0, "isotope": "7Li", "quadrupole_coupling_size_MHz": 0.0093, "highest_NQR_line_MHz": 0.0047}, "Li2": {"Vzz_1e21_V_per_m2": 0.0}, "Mg": {"Vzz_1e21_V_per_m2": 0.067, "asymmetry": 0.0, "isotope": "25Mg", "quadrupole_coupling_size_MHz": 0.32, "highest_NQR_line_MHz": 0.096}, "Ge": {"Vzz_1e21_V_per_m2": 0.17, "asymmetry": 0.0, "isotope": "73Ge", "quadrupole_coupling_size_MHz": 0.808, "highest_NQR_line_MHz": 0.135}, "Br1": {"Vzz_1e21_V_per_m2": 17.6, "asymmetry": 0.51, "Vzz_axis": "towards a neighbouring Ge", "isotope": "79Br", "quadrupole_coupling_size_MHz": 132, "highest_NQR_line_MHz": 68.5}, "Br2": {"Vzz_1e21_V_per_m2": 15.5, "asymmetry": 0.67, "Vzz_axis": "at 24° to its shortest bond (to Mg)", "isotope": "79Br", "quadrupole_coupling_size_MHz": 116, "highest_NQR_line_MHz": 62.1}}}, "structure": {"cell": {"a": 6.769, "c": 18.726}, "sites": [["Li", "3a", 0, 0, 0], ["Li", "3a", 0, 0, 0.4948], ["Mg", "3a", 0, 0, 0.6852], ["Ge", "3a", 0, 0, 0.1874], ["Br", "9b", 0.0107, 0.6941, 0.5938], ["Br", "9b", 0.009, 0.3405, 0.7569]], "relaxed_in": "r²SCAN+rVV10", "starting_structure": "a calculated one from the Alexandria database"}, "ground_state": {"method": "r²SCAN+rVV10", "program": "dft", "energy_above_hull_meV_per_atom": 37, "magnetic_order": "none"}, "notes_on_the_results": {"notes": ["By Löwdin's projections, Br1's p orbital along the axis of Vzz holds 1.73 electrons, and the two across it 1.91 each on average; Br2's p orbital along the axis of Vzz holds 1.77 electrons, and the two across it 1.91 each on average. These counts move charge from anions to cations, so they compare only between sites with like neighbours, and to about 0.03 electron. In our tests an imbalance of under 0.2 electron followed the gradient poorly.", "At Li2, Vzz is under 0.005 in size, and is counted as zero."]}, "run_times": {"this_property": ["r²SCAN+rVV10 single point with electric field gradients (10 atoms, 196 k-points): 31 s on 4 vCPUs (Intel Xeon).", "r²SCAN+rVV10 single point (10 atoms, 196 k-points): 39 s on 4 vCPUs (Intel Xeon).", "Together these used 4.7 vCPU-minutes."]}}